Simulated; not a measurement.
{"formula": "RaGeTeO6", "space_group": "P-6c2", "property": "spin–orbit splittings at the band edges", "method": {"name": "r²SCAN with spin–orbit coupling", "program": "dft", "known_error": "In our tests on 11 semiconductors with no atom heavier than tellurium, r²SCAN's split-off energies were typically 5% under the measured ones (in Carrier and Wei, arXiv:cond-mat/0403409), while its gaps are usually too narrow, and its spin splittings have had only one test against measurement (Sakano et al., arXiv:1205.3005)."}, "notes": ["The bands, and so the gap, were made self-consistent with spin–orbit coupling, with no atom moved.", "The remaining notes are on the crystal's structure and ground state.", "Nearly all the compounds of Ra from which the hull is built are copies of like elements' compounds, so a missing competing phase is likelier than usual.", "The gap in r²SCAN is typically 20 to 30% too narrow, by our tests."], "structure": {"cell": {"a": 5.125, "c": 12.038}, "sites": [["Ra", "2b", 0, 0, 0.25], ["Ge", "2c", "1/3", "2/3", 0], ["Te", "2e", "2/3", "1/3", 0], ["O", "12l", 0.0038, 0.3912, 0.0905]], "relaxed_in": "r²SCAN", "starting_structure": "a guess, made by putting other elements into another crystal's structure, with its cell estimated from like compounds, by learned potentials and a fit to DFT's volumes"}, "values": {"r²SCAN_gap_without_the_coupling_eV": 3.63, "r²SCAN_gap_with_the_coupling_eV": 3.58, "valence_top_at": "K", "conduction_bottom_at": "Γ", "valence_spin_splitting_meV": 9, "conduction_spin_splitting_meV": 0, "conduction_spin_splitting_coefficient_α_eV_Å": "under 0.05"}, "ground_state": {"method": "r²SCAN", "program": "dft", "energy_above_hull_meV_per_atom": 0, "magnetic_order": "none"}, "notes_on_the_results": {"notes": ["Without the coupling, neither edge is a threefold level that lies clear of the other bands, so no split-off energy is given.", "Spins at the valence edge: the band's two branches lie 9.1 meV apart. The edge is a valley away from the k-points at which time reversal makes them meet, so it has no linear coefficient. Of such points the band comes nearest to the edge at M, 183 meV lower, near which its branches part by 2αk, with α of 0.25 eV Å along [0 0 1], 0.07 along [0 1 0], and next to nothing at right angles to both.", "Spins at the conduction edge: the band's two branches lie within 1 meV of each other. Near Γ they have no splitting that is linear in k, or one with a coefficient under 0.05 eV Å."]}, "run_times": {"this_property": ["r²SCAN+SOC single point with band energies (18 atoms, 50 k-points, with a search for the band edges over many further k-points): 5.0 min on 16 vCPUs (Intel Xeon)."]}}